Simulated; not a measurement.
{"formula": "Ca3AlAs3", "space_group": "Pnma", "property": "electric field gradients and quadrupole couplings", "method": {"name": "r²SCAN", "program": "dft", "known_error": "In our tests on 74 crystals, 83 quadrupole couplings of various elements lay typically 10% from the measured ones, and within 25% four times in five, though small ones can be far off."}, "notes": ["The gradients are for atoms at rest. Vzz is the tensor's principal value of largest size. A coupling is the size of eQVzz/h, for the isotope's tabulated quadrupole moment Q (Stone, IAEA, INDC(NDS)-0833, 2021). A site's number counts its element's sites in the structure's order."], "caution": "Some of these results are doubtful; see the notes after them.", "values": {"sites": {"Ca1": {"Vzz_1e21_V_per_m2": 1.75, "asymmetry": 0.41, "isotope": "43Ca", "quadrupole_coupling_size_MHz": 1.72, "highest_NQR_line_MHz": 0.363}, "Ca2": {"Vzz_1e21_V_per_m2": 2.6, "asymmetry": 0.08, "isotope": "43Ca", "quadrupole_coupling_size_MHz": 2.56, "highest_NQR_line_MHz": 0.548}, "Ca3": {"Vzz_1e21_V_per_m2": 1.41, "asymmetry": 0.42, "isotope": "43Ca", "quadrupole_coupling_size_MHz": 1.4, "highest_NQR_line_MHz": 0.294}, "Al": {"Vzz_1e21_V_per_m2": -0.37, "asymmetry": 0.86, "isotope": "27Al", "quadrupole_coupling_size_MHz": 1.33, "highest_NQR_line_MHz": 0.358}, "As1": {"Vzz_1e21_V_per_m2": -10.2, "asymmetry": 0.82, "Vzz_axis": "at 84° to its shortest bond (to Al)", "isotope": "75As", "quadrupole_coupling_size_MHz": 76.8, "highest_NQR_line_MHz": 42.5}, "As2": {"Vzz_1e21_V_per_m2": 13.5, "asymmetry": 0.39, "Vzz_axis": "at 16° to its shortest bond (to Al)", "isotope": "75As", "quadrupole_coupling_size_MHz": 101, "highest_NQR_line_MHz": 52.0}, "As3": {"Vzz_1e21_V_per_m2": 10.5, "asymmetry": 0.05, "Vzz_axis": "towards a neighbouring Al", "isotope": "75As", "quadrupole_coupling_size_MHz": 79.0, "highest_NQR_line_MHz": 39.5}}}, "structure": {"cell": {"a": 12.234, "b": 4.194, "c": 13.418}, "sites": [["Ca", "4c", 0.0678, 0.25, 0.1061], ["Ca", "4c", 0.2725, 0.25, 0.2876], ["Ca", "4c", 0.3526, 0.25, 1.0001], ["Al", "4c", 0.0597, 0.25, 0.7026], ["As", "4c", 0.0416, 0.25, 0.351], ["As", "4c", 0.1022, 0.25, 0.8847], ["As", "4c", 0.2452, 0.25, 0.6251]], "relaxed_in": "r²SCAN", "starting_structure": "a calculated one from the Materials Project"}, "ground_state": {"method": "r²SCAN", "program": "dft", "energy_above_hull_meV_per_atom": 0, "magnetic_order": "none"}, "notes_on_the_results": {"notes": ["By Löwdin's projections, As1's p orbital along the axis of Vzz holds 1.51 electrons, and the two across it 1.31 each on average; As2's p orbital along the axis of Vzz holds 1.25 electrons, and the two across it 1.48 each on average; As3's p orbital along the axis of Vzz holds 1.26 electrons, and the two across it 1.47 each on average. These counts move charge from anions to cations, so they compare only between sites with like neighbours, and to about 0.03 electron. In our tests such counts followed large changes of a gradient, but not always those of about 10%.", "Where the asymmetry is near 1, Vzz's sign and axis say little.", "The remaining notes are on the crystal's structure and ground state.", "Learned potentials relaxed some other structures of this formula and put them higher, and DFT didn't calculate them, so one may still be lower.", "At its size, the gap in r²SCAN is typically 20 to 40% too narrow, by our tests, and can be under half the real one."]}, "run_times": {"this_property": ["r²SCAN single point with electric field gradients (28 atoms, 81 k-points): 13 s on 16 vCPUs (AMD EPYC).", "r²SCAN single point (28 atoms, 81 k-points): 21 s on 16 vCPUs (AMD EPYC).", "Together these used 9.1 vCPU-minutes."]}}